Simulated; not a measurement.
{"formula": "Fe4N", "space_group": "Pm-3m", "property": "relaxed structure and ground state", "method": {"name": "vdW-DF-cx", "program": "VASP 6.6.1", "in_general": "The crystal is relaxed with density functional theory in VASP, a plane-wave PAW code, using vdW-DF-cx, a nonlocal van der Waals functional, with spin. DFT starts from a learned potential's guess (PET-MAD or PET-OMat) where that lies near the starting structure, and from the starting structure too where the guess goes far. A few collinear magnetic orders are tried wherever a moment survives, and the relaxation keeps the starting symmetry unless such an order lowers it. All this is at 0 K, for perfectly ordered crystals, without zero-point energy, spin–orbit coupling or a Hubbard U. VASP gives the energies, forces and stresses, and our own optimiser moves the atoms and the cell, with the stress corrected for the finite cutoff.", "caveats": ["This functional's exchange is a GGA's, which makes a magnetic insulator's gap far too narrow, or closes it. In our test rev-vdW-DF2 gave NiCl₂ 1.0 eV, where HSE06 gave 4.2.", "This is the accepted structure, with N in an octahedron of Fe. It has also been described in P-43m."]}, "notes": ["This functional's exchange is a GGA's, which makes a magnetic insulator's gap far too narrow, or closes it. In our test rev-vdW-DF2 gave NiCl₂ 1.0 eV, where HSE06 gave 4.2."], "structure": {"cell": {"a": 3.738}, "sites": [["Fe", "1a", 0, 0, 0], ["Fe", "3c", 0, 0.5, 0.5], ["N", "1b", 0.5, 0.5, 0.5]], "relaxed_in": "vdW-DF-cx", "starting_structure": "a calculated one from the Alexandria database", "before_relaxation": {"space_group": "Pm-3m", "cell": {"a": 3.793}, "sites": [["Fe", "1a", 0, 0, 0], ["Fe", "3c", 0, 0.5, 0.5], ["N", "1b", 0.5, 0.5, 0.5]]}}, "values": {"volume_Å3_per_atom": 10.44, "density_g_per_cm3": 7.55, "formation_energy_eV_per_atom": -0.095, "band_gap_eV": 0.0, "magnetic_order": "ferromagnetic", "net_spin_moment_μB_per_formula_unit": 9.49, "largest_atomic_spin_moment_μB": 2.96}, "notes_on_the_results": {"notes": ["Relaxed Fe₄N: space group Pm-3m, 5 atoms in the primitive cell, 10.44 Å³ per atom, 7.55 g/cm³", "Neighbours: Fe1 has 12 Fe at 2.64 Å [cuboctahedron]. Fe2 has 2 N at 1.87 Å (180° apart) and 12 Fe at 2.64 Å. N has 6 Fe at 1.87 Å [NFe₆ octahedron].", "Formation energy: −0.095 eV per atom, from ferromagnetic bcc Fe (space group Im-3m) and N₂ molecules.", "Magnetism: undecided, since the lowest states are too close to rank with confidence. One has opposed spins and no net moment, and the results here are for another, which is ferromagnetic, with a net moment of 9.49 μB per formula unit (μ₀M = 2.119 T). The pairs that N bridges at over 140° are Fe–N–Fe at 3.74 Å (180°). The moments within atomic spheres, whose radii are about 0.4 of each atom's shortest bond and so grow with it, are Fe1 2.96, Fe2 2.02 μB.", "This is the lowest state found from 15 collinear starts. On the structure relaxed from parallel spins, rougher runs with fewer k-points give the states these energies in meV per Fe, by the share of pairs that are opposed: parallel, 0; 1/3 of Fe1–Fe2 at 2.64 Å, 2/3 of Fe2–Fe2 at 2.64 Å and 1/3 of bridged Fe2–Fe2 at 3.74 Å, +28; 1/4 of Fe1–Fe2 at 2.64 Å, 1/4 of Fe2–Fe2 at 2.64 Å and half of bridged Fe2–Fe2 at 3.74 Å, +46; half of Fe1–Fe2 at 2.64 Å, half of Fe2–Fe2 at 2.64 Å and all of bridged Fe2–Fe2 at 3.74 Å, +140. With each relaxed and with the full k-points, the best other state lies 4.4 meV per Fe higher. The best other state turns over less often than the simplest orders do, as with two layers up and two down, or unevenly, as with one spin in four. None of those simplest orders was found below the state without moments, which lies at +267 meV per Fe with the full k-points. The list leaves out further states, from +47 up.", "Band gap (vdW-DF-cx): none, so it is a metal. The density of states at the Fermi level, averaged over about 0.1 eV, is 1.19 per eV per atom. Its spin polarisation is 38%, in favour of the minority spin."]}, "run_times": {"this_calculation": ["The learned potential PET-OMat, first guess at the structure, which DFT may not use (5 atoms): 9 s on 4 vCPUs (AMD EPYC).", "VASP, vdW-DF-cx single point, 22 runs: from 28 s (5 atoms, 432 k-points, spin-polarised, light settings) to 38 min (10 atoms, 216 k-points, spin-polarised, light settings) on 16 vCPUs, summing to 1.8 h.", "VASP, vdW-DF-cx single point (20 atoms, 108 k-points, spin-polarised, light settings): 5.2 min on 32 vCPUs (AMD EPYC).", "The learned potential PET-OMat, finite-difference Hessian to precondition DFT's relaxation, 6 runs: from 7 s to 9 s (both of those: 5 atoms) on 4 vCPUs (AMD EPYC), summing to 47 s.", "VASP, vdW-DF-cx relaxation, 7 runs: from 1.9 min (5 atoms, 500 k-points, 5 steps) to 27 min (10 atoms, 192 k-points, spin-polarised, 6 steps) on 16 vCPUs, summing to 92 min.", "VASP, vdW-DF-cx single point with band energies (5 atoms, 864 k-points, bands at 85 k-points, spin-polarised): 1.7 min on 16 vCPUs (AMD EPYC).", "Together these used 57 vCPU-hours."]}}